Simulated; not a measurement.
{"film": "amorphous In–Ga–Zn oxide (In:Ga:Zn = 1:2:1)", "defect": "one H in an oxygen vacancy", "method": "Plane-wave PAW DFT in VASP 6.6.1, with the potentials In_d, Ga_d_GW, Zn, O and H, at 450 eV, in a periodic amorphous cell of about 72 metal atoms, made self-consistent at the one k-point (¼, ¼, ¼). Each run begins with a rough one in PBEsol, which in a charged cell gives a BRMIX warning, as it starts from neutral atoms. Every run is a single point at a structure that r²SCAN relaxed in our DFT code, in a cell that a learned potential had quenched. A defect's structure is a minimum from a search about one site. It needn't be the lowest there, nor its charge the stable one. The cell has one defect for about 100 O, and a uniform background cancels any charge. Its O are matched to the perfect film's by the least movement, which also names any vacant site, and a distance from the defect is from the nearest of that site and its H. r²SCAN and LAK are meta-GGAs, and HSE06 is a screened hybrid. A quadrupole coupling, as NMR sees it, is C_Q = eQV_zz/h, where V_zz is the largest principal value in size of the electric field gradient at the nucleus, with the atoms at rest and no spin. η is that tensor's asymmetry, from 0 to 1, and near 1 the sign of C_Q means little. Q is 2.85783 for ²H, −25.58 for ¹⁷O, 772 for ¹¹⁵In, 107 for ⁷¹Ga and 122 for ⁶⁷Zn, in mb (Pyykkö, Mol. Phys. 116, 1328, 2018), the last good to 8%. The cores are frozen, so their polarisation is left out. The atoms described are any H, any hydroxyl's O, the nearest metal to any H on metal and, where electrons are trapped, the nearby metal or pair of metals whose spheres gain most s electrons in r²SCAN. Beside an H, those must also match the metals that hold the electrons in our DFT code. If that leaves no O or no metal, the most changed one is added, which is that within 4 Å whose 1s level the defect moves most, up or down. In, Ga and Zn count as bonded to O within 2.65, 2.35 and 2.5 Å, and to H within 2.45, 2.2 and 2.25, and H to O within 1.3.", "film's_making": "The film is modelled by 8 cubic, periodic and stoichiometric cells of 171 atoms, with no surface and no hydrogen of their own. A learned potential cooled each from a melt, at 10 K/ps from 1,900 to 700 K, at no pressure. r²SCAN relaxed the cells to zero pressure, though a cube keeps a shear stress of about 1 GPa, and aged them: it put a vacancy (neutral, and +2) or a proton at each O, or a hydride beside each metal atom, relaxed, undid that and relaxed again, and kept any form that was over 0.04 eV lower with no O–O or metal–metal bond. A wider search can still find lower ones. A sputtered or ALD film isn't made so, and its structure may differ.", "known_errors": "Against PySCF's r²SCAN with all electrons in 11 small molecules, the gradients at In, Ga and Zn were on average 10 to 12% too small with the usual potentials, and 2 to 4% with semicore ones, which free the next s and p shells. With either they were about 4% too small at O, and 3% too large at H. In four cells of amorphous InGaZnO₄, semicore potentials raised In's by 10%, Ga's by 9% and Zn's by 4%. No value here is corrected for that. In five defects' cells with the usual potentials, a cutoff of 600 eV or four k-points moved an element's in r²SCAN by under 1% on average. No larger cell was tried, and no second code has repeated a film.", "lab_check": "Against seven measured couplings of Zn, Ga and O in crystalline oxides and hydroxides, r²SCAN's median miss was 20%, which misses our bar of 15%, LAK's 20% and HSE06's 18%. r²SCAN's were 20 to 26% too small at three Ga, 43% at the one Zn, and up to 17% too large at three O. With semicore potentials, which we tried afterwards, its median miss was 18%. We found none at In or H, or in a film.", "series": "Quadrupole couplings: single H atoms in oxygen vacancies in amorphous In–Ga–Zn oxide (In:Ga:Zn = 1:2:1)", "cell": {"name": "cell 8, site 91", "atoms_with_no_defect": "In18 Ga36 Zn18 O99", "side_Å": 12.93, "film's_density_g/cm³": 5.66}, "charge": "−1", "hydrogen_is": "H on metal", "metals_about_the_vacant_site_in_the_perfect_film": "InZn2", "atoms_within_4_Å_of_the_defect_or_described_below,_by_their_numbers_in_this_cell,_xyz_in_Å": "the vacant site: 0.38 0.11 -0.01; H 170: 0.00 0.00 0.00; Zn 55: -1.13 -0.18 -1.13; Zn 56: -0.14 1.30 1.13; In 6: 2.50 0.05 0.92; O 74: -2.31 1.33 -0.61; O 79: 0.41 2.99 0.31; O 133: 0.23 0.36 2.89; O 111: 1.60 -1.61 -2.26; O 126: 2.18 1.61 -2.03; O 96: -2.22 -1.76 -1.55; O 93: -2.64 -0.57 1.90; Ga 51: 1.76 3.00 -0.92; O 152: -1.04 0.05 -3.20; O 102: -0.25 -2.64 2.09; O 154: -1.85 1.84 2.18; Ga 37: -3.20 1.07 1.01; O 136: 3.82 -0.31 -0.88; Ga 35: 2.98 -0.39 -2.60; Ga 53: -1.64 0.16 3.34; O 76: 2.75 -1.69 2.23; O 166: 0.19 -3.76 -0.83", "about_this_form": ["Its H is bonded as at charge +1, and metals nearby trap the two further electrons. Except in Ga-rich films with no In, such forms nearly always lie over their site's form at +1 in HSE06, even with the Fermi level at the conduction edge."], "nuclei": [{"nucleus": "²H of atom 170", "is": "an H on metal", "neighbours_(and_how_many_O_each_metal_has)": "Zn at 1.60 Å (3 O), Zn at 1.73 Å (3 O); nearest O at 2.74 and 2.92 Å", "C_Q_MHz": {"r²SCAN": 0.064, "LAK": 0.066, "HSE06": 0.065}, "η": {"r²SCAN": 0.53, "LAK": 0.52, "HSE06": 0.53}}, {"nucleus": "¹⁷O of atom 126", "is": "the most changed O within 4 Å", "neighbours_(and_how_many_O_each_metal_has)": "Ga at 1.82 Å (4 O), Ga at 1.89 Å (4 O), Ga at 2.23 Å (5 O)", "from_the_defect_Å": 3.09, "in_the_perfect_film": "Ga at 1.81 Å (4 O), Ga at 1.86 Å (4 O)", "moved_from_there_Å": 0.11, "in_the_perfect_film_in_r²SCAN": {"C_Q_MHz": 4.79, "η": 0.63}, "C_Q_MHz": {"r²SCAN": 4.3, "LAK": 3.98, "HSE06": 4.52}, "η": {"r²SCAN": 0.69, "LAK": 0.72, "HSE06": 0.67}}, {"nucleus": "⁶⁷Zn of atom 55", "is": "the nearest metal to an H on metal", "neighbours": "O at 1.97, 1.99 and 2.08 Å; H at 1.60 Å; nearest metal Zn at 2.88 Å", "from_the_defect_Å": 1.6, "in_the_perfect_film": "O at 1.87, 1.98, 1.98 and 2.12 Å; nearest metal Ga at 2.91 Å", "moved_from_there_Å": 0.03, "in_the_perfect_film_in_r²SCAN": {"C_Q_MHz": -22.9, "η": 0.86}, "C_Q_MHz": {"r²SCAN": -20.8, "LAK": -21.2, "HSE06": -22.0}, "η": {"r²SCAN": 0.86, "LAK": 0.86, "HSE06": 0.83}}, {"nucleus": "¹¹⁵In of atom 6", "is": "a metal with a share of the trapped electrons", "neighbours": "O at 2.19 and 2.26 Å; nearest metal Zn at 2.93 Å", "from_the_defect_Å": 2.32, "in_the_perfect_film": "O at 1.99, 2.10, 2.14, 2.20 and 2.30 Å; nearest metal Ga at 3.10 Å", "moved_from_there_Å": 1.52, "s_electrons_gained_in_r²SCAN": 0.39, "in_the_perfect_film_in_r²SCAN": {"C_Q_MHz": -304, "η": 0.94}, "C_Q_MHz": {"r²SCAN": 341, "LAK": 339, "HSE06": 347}, "η": {"r²SCAN": 0.51, "LAK": 0.56, "HSE06": 0.52}}], "other_atoms_within_4_Å": {"columns": "the atom (and its neighbours), its distance from the defect in Å, C_Q in MHz in the perfect film in r²SCAN, the same here in r²SCAN, LAK and HSE06, and η here in r²SCAN", "rows": ["Zn 56 (3 O and 1 H, was 4 O) 1.73 31.0 17.6 18.0 17.7 0.56", "O 74 (Ga2Zn) 2.74 4.07 4.01 3.69 4.15 0.29", "O 79 (Ga2Zn) 2.91 5.75 5.91 5.49 6.07 0.24", "O 133 (In2GaZn) 2.91 -2.07 1.90 1.80 1.91 0.68", "O 111 (InGa2, was In2Ga2) 3.08 2.74 3.75 3.45 3.93 0.70", "O 96 (InGaZn2) 3.23 -1.11 -0.85 -0.71 -0.93 0.55", "O 93 (Ga3) 3.30 4.52 4.50 4.18 4.64 0.12", "Ga 51 (4 O) 3.33 -20.6 16.3 16.5 17.2 0.81", "O 152 (InGa2Zn) 3.36 1.96 2.27 2.20 2.32 0.42", "O 102 (InGaZn) 3.37 4.28 4.44 4.14 4.56 0.82", "O 154 (InGa2Zn) 3.40 -2.48 -2.43 -2.23 -2.60 0.18", "Ga 37 (5 O) 3.52 11.7 11.4 11.4 11.8 0.82", "O 136 (In3Ga) 3.57 1.55 1.85 1.80 2.06 0.21", "Ga 35 (5 O) 3.70 21.4 -15.3 -15.5 -15.9 0.90", "Ga 53 (5 O) 3.72 9.2 10.3 10.4 10.8 0.52", "O 76 (In3Zn) 3.72 -1.92 -2.06 -1.89 -2.27 0.60", "O 166 (Ga2Zn) 3.86 4.90 5.58 5.21 5.78 0.73"]}, "run_times": ["r²SCAN ground state, with core levels and field gradients, in VASP, 2 runs (171 atoms): 720 to 1,468 s each on 16 vCPUs (AMD EPYC, Intel Xeon).", "LAK ground state, with core levels and field gradients, in VASP (171 atoms): 774 s on 16 vCPUs (AMD EPYC).", "HSE06 ground state, with core levels and field gradients, in VASP (171 atoms): 3,372 s on 16 vCPUs (AMD EPYC)."]}